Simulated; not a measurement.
{"formula": "MnTa2O6", "space_group": "P-31m", "property": "relaxed structure and formation energy", "method": {"name": "r²SCAN+U (U = 1.7 eV on Mn)", "program": "dft", "known_error": "On oxides and halides with a U in our tests, it missed measured formation enthalpies by 0.03 eV per atom and volumes by 1% on average. Its competing phases and elements may have used any of our builds. Put on one zero, their energies agreed within 0.13 meV per atom in nine of ten, but about one magnetic run in fifty ended in another state."}, "notes": ["A learned potential took the relaxation's first steps, and DFT finished it. No distortion of lower symmetry was looked for, except any that an order of spins or orbitals brings, so the crystal may be unstable against one.", "The values with spin–orbit coupling rest on a further run, with no atom moved and the spins started along c. All the others leave it out.", "The hull is built from a list of measured and predicted phases of these elements, in the same method. Most of those were relaxed by a learned potential and then loosely by DFT, which in a few left the potential's cell as it was.", "The energies of the metals with a U, and of O₂, F₂ and Cl₂, each have a shift that is fitted to measured formation enthalpies.", "The formation energy is relative to Mn's fitted energy, bcc Ta and O₂'s fitted energy.", "Its gap is called direct or indirect in the zone of the magnetic cell, which is twice as large as the crystal's primitive cell and folds its bands.", "In our tests on oxides of divalent Mn or Ni, the gap in r²SCAN with a U was mostly too narrow, by up to 1.8 eV.", "r²SCAN+U can choose the wrong magnetic order, or give one to a crystal that really has none."], "structure": {"cell": {"a": 5.224, "c": 4.606}, "sites": [["Mn", "1a", 0, 0, 0], ["Ta", "2d", "1/3", "2/3", 0.5], ["O", "6k", 0.3571, 0, 0.2702]], "relaxed_in": "r²SCAN+U (U = 1.7 eV on Mn)", "before_relaxation": {"source": "a calculated one from the Alexandria database", "space_group": "P-31m", "cell": {"a": 5.267, "c": 4.693}, "sites": [["Mn", "1a", 0, 0, 0], ["Ta", "2d", "1/3", "2/3", 0.5], ["O", "6k", 0.3572, 0, 0.272]]}}, "values": {"formation_energy_eV_per_atom": -2.939, "energy_above_hull_meV_per_atom": 63, "band_gap_eV": 3.26, "gap_is_direct": true, "least_direct_gap_eV": 3.26, "density_g_per_cm3": 7.82, "volume_Å3_per_atom": 12.09, "magnetic_order": "antiferromagnetic", "kind_of_order_is_decided_in_this_method": true, "net_moment_μB_per_formula_unit": 0.0, "formation_energy_with_spin_orbit_eV_per_atom": -2.936, "band_gap_with_spin_orbit_eV": 3.25, "dimensions_of_bonding": 3, "is_polar": false, "nearest_neighbours_Å": {"Ta–O": 1.99, "Mn–O": 2.24}, "neighbours": {"Mn": "6 O at 2.24 Å [MnO₆ octahedron]", "Ta": "6 O at 1.99 Å [TaO₆ octahedron, angles 81 to 94°]", "O": "2 Ta at 1.99 Å (99° apart) and 1 Mn at 2.24 Å"}, "shortest_distances_of_other_pairs_Å": {"Ta–Ta": 3.02, "Mn–Ta": 3.79}, "lowest_mixture_of_other_formulas": [{"formula": "Ta2O5", "space_group": "C2/c", "share_of_atoms": 0.518, "formation_energy_eV_per_atom": -3.196, "structure_is_by_analogy": true}, {"formula": "Mn3Ta2O8", "space_group": "C2/c", "share_of_atoms": 0.481, "formation_energy_eV_per_atom": -2.702, "structure_is_by_analogy": true}], "energy_above_that_mixture_meV_per_atom": 19}, "measured": ["Measured on MnTa2O6 (manganotantalite, Pbcn): density 8.003 g/cm³ (given as specific gravity).", "Measured on MnTa2O6 (columbite, Pbcn): density 8.02 g/cm³ (X-ray density).", "Measured on Ta2MnO6 (Pbcn): volume 11.71 Å³/atom (diffraction)."], "notes_on_the_results": {"notes": ["Through its 6 O, Mn shares corners with 12 Ta. Through its 6 O, Ta shares edges with 3 Ta, and corners with 6 Mn.", "The crystal lies 63 meV per atom above another structure of this formula, a measured one (COD 8103683) in space group Pbcn. That structure has a formation energy of −3.002 eV per atom and 11.8 Å³ per atom, and is listed with 36 atoms in its primitive cell. On its own mesh of k-points, that structure's gap is 3.2 eV in r²SCAN+U (a full calculation may find another magnetic order, and a gap that differs by about 1 eV).", "The Mn₃Ta₂O₈ in the mixture lies 18 meV per atom below a measured form, which is in space group I4_1/a (COD 4343261).", "Occupations of the d shells' natural orbitals, out of 1 for each spin, with U = 1.7 eV on Mn: Mn, majority 1.00 × 3, 0.98 × 2 and minority 0.07 × 2, 0.02 × 3."]}, "run_times": {"relaxation_and_ground_state": ["The learned potential PET-OMat, first guess at the structure, which DFT may not use (9 atoms): 6 s on 4 vCPUs (AMD EPYC).", "r²SCAN+U single point, 8 runs (spin-polarised): from 11 s (9 atoms, 96 k-points, light settings) to 24 s (18 atoms, 40 k-points, light settings) on 4 vCPUs (Intel Xeon), summing to 2.3 min.", "r²SCAN+U single point, 3 runs (spin-polarised): from 14 s (18 atoms, 196 k-points) to 18 s (36 atoms, 32 k-points, light settings) on 16 vCPUs (Intel Xeon), summing to 49 s.", "r²SCAN+U relaxation (9 atoms, 96 k-points, spin-polarised, 6 steps): 18 s on 4 vCPUs (Intel Xeon).", "r²SCAN+U single point with band energies, 2 runs (18 atoms, 196 k-points, spin-polarised): 14 s (bands at 6 k-points) and 16 s (bands at 53 k-points) on 16 vCPUs (Intel Xeon).", "r²SCAN+U single point with band energies (18 atoms, 48 k-points, bands at 10 k-points, spin-polarised): 24 s on 4 vCPUs (Intel Xeon).", "r²SCAN+U+SOC single point with band energies (18 atoms, 48 k-points, bands at 10 k-points): 20 s on 16 vCPUs (Intel Xeon).", "Together these used 39 vCPU-minutes."]}}